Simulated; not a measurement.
{"formula": "C2H10N2O8P2Zn2", "space_group": "C2/c", "property": "refractive index and optical absorption", "method": {"name": "r²SCAN+rVV10 by independent particles, moved to HSE06's gap, without excitons, local fields, phonons or spin–orbit coupling", "program": "dft", "known_error": "In our tests on 54 crystals with direct gaps over 1.2 eV, it missed the refractive index measured below the gap by 3% on average, while Abbe numbers were about a quarter too high, and absorption near the edge was often only half the measured."}, "notes": ["The onsets share the error of HSE06's gap. In our tests on 19 crystals other than halides to which it gave over 6 eV, HSE06 missed the measured gap, mostly an edge of absorption, by 0.65 eV on average, and was usually too narrow.", "The remaining notes are on the crystal's structure and ground state.", "The gap in r²SCAN+rVV10 is typically 20 to 30% too narrow, by our tests."], "structure": {"cell": {"a": 14.634, "b": 8.638, "c": 9.962, "beta": 131.78}, "sites": [["N", "8f", 0.1203, 0.208, 0.2845], ["H", "8f", 0.0735, 0.2213, 0.1474], ["H", "8f", 0.1171, 0.3127, 0.33], ["H", "8f", 0.0983, 0.0284, 0.7964], ["H", "8f", 0.1092, 0.0836, 0.455], ["H", "8f", 0.2108, 0.1843, 0.3479], ["Zn", "8f", 0.1421, 0.3965, -0.0011], ["C", "8f", 0.0689, 0.0786, 0.3154], ["P", "8f", 0.1223, 0.3219, 0.6837], ["O", "8f", 0.0121, 0.2637, 0.9369], ["O", "8f", 0.1449, 0.4476, 0.8121], ["O", "8f", 0.142, 0.3884, 0.5601], ["O", "8f", 0.207, 0.1826, 0.7824]], "relaxed_in": "r²SCAN+rVV10", "starting_structure": "a measured one from the Crystallography Open Database"}, "values": {"refractive_index_at_long_wavelengths": 1.6, "electronic_permittivity": 2.56, "refractive_index_at_589_nm": 1.61, "refractive_index_at_589_nm_by_polarisation": {"along b": 1.61, "nearly perpendicular to the bc plane": 1.61, "at 3° from c": 1.62}, "birefringence_at_long_wavelengths": 0.012, "birefringence_at_589_nm": 0.013, "abbe_number": 76, "onset_of_direct_absorption_at_1_per_μm_eV": 6.92, "onset_above_band_gap_eV": 0.6, "onset_of_direct_absorption_at_10_per_μm_eV": 7.73, "direct_absorption_at_589_nm_per_μm": 0, "efficiency_of_an_ideal_solar_cell_0.5_μm_thick_by_direct_absorption_percent": 0.0}, "ground_state": {"method": "r²SCAN+rVV10", "program": "dft", "energy_above_hull_meV_per_atom": 47, "magnetic_order": "none"}, "notes_on_the_results": {"notes": ["Every transition is moved up by 1.42 eV, which makes the least direct gap 6.32 eV, as in HSE06. That is also its band gap.", "The transition across r²SCAN+rVV10's least direct gap, at Γ, is forbidden or nearly so: its Kane energy 2|p|²/m is under 0.01 eV. The first transition at that point whose mean Kane energy is 1 eV or more lies 1.02 eV higher.", "Direct absorption that is under 1 per μm, but can still matter in a thick piece, begins at the least direct gap of 6.32 eV.", "Some polarisation reaches 1 per μm at 6.81 eV, and at 7.11 eV all of them do, a spread of 0.30 eV. The first polarisation lies at 4° from a and the last at 13° from c, 65° apart."]}, "run_times": {"this_property": ["HSE06 single point with band energies (52 atoms, 16 k-points, bands at 3 k-points): 49 s on 16 vCPUs (AMD EPYC).", "r²SCAN+rVV10 single point with independent-particle optics, 2 runs (52 atoms, 45 k-points): 30 s (1 k-point for the optics, 82 empty bands) and 6.3 min (119 empty bands) on 16 vCPUs (AMD EPYC).", "Together these used 2.0 vCPU-hours."]}}